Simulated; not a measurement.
{"series": "Si in conducting carbides, on a non-metal's site", "what_changes": "the host", "about": "These values are gathered from the members' own records, and the series may have further members that aren't given here. A pair of members is compared in the methods that have both. The methods disagree on it if two put it in opposite orders, each by more than any stated margin, and it's otherwise too close to tell if one is within that margin. Signs are counted likewise. A percentage is null where the mean size is within the margin. Agreement between methods doesn't show that they're right.", "quantities": [{"quantity": "the solution energy from the guest's element, with the replaced atom going to its own pure element, in eV", "methods_and_checks": [{"for": ["TiC (C site)", "Ti₂AlC (C site)", "V₂AlC (C site)", "ZrC (C site)", "NbC (C site)", "Mo₂C (C site)", "hexagonal MoC (C site)", "HfC (C site)", "TaC (C site)", "Ta₂AlC (C site)", "Ta₂C (C site)", "WC (C site)", "W₂C (C site)"], "about": "Calculated in the DFT code at 0 K, at r²SCAN's structures, which began from a learned potential's search. The other methods are single points. These solution energies haven't been checked against measurements."}, {"for": ["VC (C site)"], "about": "The other methods are single points. These solution energies haven't been checked against measurements."}], "members": [{"member": "TiC (C site)", "r²SCAN": 3.59, "PBEsol": 3.12, "RPBE": 3.18, "optB86b-vdW": 3.28}, {"member": "Ti₂AlC (C site)", "r²SCAN": 3.82, "PBEsol": 3.48, "RPBE": 3.45, "optB86b-vdW": 3.54}, {"member": "VC (C site)"}, {"member": "V₂AlC (C site)", "r²SCAN": 4.21, "PBEsol": 3.96, "RPBE": 3.86, "optB86b-vdW": 3.97}, {"member": "ZrC (C site)", "r²SCAN": 2.77, "PBEsol": 2.37, "RPBE": 2.49, "optB86b-vdW": 2.57}, {"member": "NbC (C site)", "note": "Its own record lists a doubt.", "r²SCAN": 3.37, "PBEsol": 3.07, "RPBE": 3.09, "optB86b-vdW": 3.19}, {"member": "Mo₂C (C site)", "r²SCAN": 3.18, "PBEsol": 3.24, "RPBE": 3.1, "optB86b-vdW": 3.22}, {"member": "hexagonal MoC (C site)", "r²SCAN": 2.9, "PBEsol": 2.73, "RPBE": 2.69, "optB86b-vdW": 2.8}, {"member": "HfC (C site)", "r²SCAN": 3.41, "PBEsol": 2.98, "RPBE": 3.06, "optB86b-vdW": 3.16}, {"member": "TaC (C site)", "r²SCAN": 4.14, "PBEsol": 3.81, "RPBE": 3.83, "optB86b-vdW": 3.91}, {"member": "Ta₂AlC (C site)", "r²SCAN": 4.16, "PBEsol": 3.92, "RPBE": 3.88, "optB86b-vdW": 3.96}, {"member": "Ta₂C (C site)", "r²SCAN": 4.22, "PBEsol": 3.98, "RPBE": 3.97, "optB86b-vdW": 4.04}, {"member": "WC (C site)", "r²SCAN": 3.66, "PBEsol": 3.45, "RPBE": 3.41, "optB86b-vdW": 3.51}, {"member": "W₂C (C site)", "r²SCAN": 3.42, "PBEsol": 3.53, "RPBE": 3.41, "optB86b-vdW": 3.48}]}, {"quantity": "the migration barrier of the guest and a vacancy as a pair, along the easiest direction, in eV", "methods_and_checks": [{"for": ["TiC (C site)", "ZrC (C site)", "NbC (C site)", "hexagonal MoC (C site)", "HfC (C site)", "TaC (C site)", "WC (C site)"], "about": "Calculated in the DFT code at 0 K, at r²SCAN's structures, which began from a learned potential's search. The other methods are single points. In compounds, activation energies were on average 51% off the measured ones, and 9 of 10 were too high. That misses our mark for the values."}, {"for": ["VC (C site)"], "about": "The other methods are single points. In compounds, activation energies were on average 51% off the measured ones, and 9 of 10 were too high. That misses our mark for the values."}], "members": [{"member": "TiC (C site)", "r²SCAN": 2.2, "PBEsol": 2.18, "RPBE": 1.91, "optB86b-vdW": 2.25}, {"member": "VC (C site)"}, {"member": "ZrC (C site)", "r²SCAN": 2.66, "PBEsol": 2.56, "RPBE": 2.47, "optB86b-vdW": 2.67}, {"member": "NbC (C site)", "note": "Its own record lists a doubt.", "r²SCAN": 2.38, "PBEsol": 2.42, "RPBE": 2.26, "optB86b-vdW": 2.48}, {"member": "hexagonal MoC (C site)", "r²SCAN": 2.58, "PBEsol": 2.39, "RPBE": 2.28, "optB86b-vdW": 2.41}, {"member": "HfC (C site)", "r²SCAN": 3.15, "PBEsol": 3.0, "RPBE": 2.81, "optB86b-vdW": 3.09}, {"member": "TaC (C site)", "r²SCAN": 3.3, "PBEsol": 3.2, "RPBE": 3.11, "optB86b-vdW": 3.3}, {"member": "WC (C site)", "r²SCAN": 3.69, "PBEsol": 3.31, "RPBE": 3.29, "optB86b-vdW": 3.36}]}, {"quantity": "the activation energy at a fixed concentration of vacancies, in eV", "methods_and_checks": [{"for": ["TiC (C site)", "ZrC (C site)", "NbC (C site)", "hexagonal MoC (C site)", "HfC (C site)", "TaC (C site)", "WC (C site)"], "about": "Calculated in the DFT code at 0 K, at r²SCAN's structures, which began from a learned potential's search. The other methods are single points. In compounds, activation energies were on average 51% off the measured ones, and 9 of 10 were too high. That misses our mark for the values."}, {"for": ["VC (C site)"], "about": "The other methods are single points. In compounds, activation energies were on average 51% off the measured ones, and 9 of 10 were too high. That misses our mark for the values."}], "members": [{"member": "TiC (C site)", "r²SCAN": 2.11, "PBEsol": 2.09, "RPBE": 1.83, "optB86b-vdW": 2.16}, {"member": "VC (C site)"}, {"member": "ZrC (C site)", "r²SCAN": 2.53, "PBEsol": 2.44, "RPBE": 2.35, "optB86b-vdW": 2.54}, {"member": "NbC (C site)", "note": "Its own record lists a doubt.", "r²SCAN": 2.39, "PBEsol": 2.45, "RPBE": 2.28, "optB86b-vdW": 2.5}, {"member": "hexagonal MoC (C site)", "r²SCAN": 2.39, "PBEsol": 2.2, "RPBE": 2.1, "optB86b-vdW": 2.22}, {"member": "HfC (C site)", "r²SCAN": 3.01, "PBEsol": 2.88, "RPBE": 2.68, "optB86b-vdW": 2.97}, {"member": "TaC (C site)", "r²SCAN": 3.16, "PBEsol": 3.07, "RPBE": 2.99, "optB86b-vdW": 3.14}, {"member": "WC (C site)", "r²SCAN": 3.47, "PBEsol": 3.1, "RPBE": 3.1, "optB86b-vdW": 3.15}]}, {"quantity": "the binding energy of the lowest pair of the guest and a vacancy, positive where they attract, in eV", "methods_and_checks": [{"for": ["TiC (C site)", "ZrC (C site)", "NbC (C site)", "hexagonal MoC (C site)", "HfC (C site)", "TaC (C site)", "WC (C site)"], "about": "Calculated in the DFT code at 0 K, at r²SCAN's structures, which began from a learned potential's search. The other methods are single points. In compounds, activation energies were on average 51% off the measured ones, and 9 of 10 were too high. That misses our mark for the values."}, {"for": ["VC (C site)"], "about": "The other methods are single points. In compounds, activation energies were on average 51% off the measured ones, and 9 of 10 were too high. That misses our mark for the values."}], "members": [{"member": "TiC (C site)", "r²SCAN": 0.09, "PBEsol": 0.09, "RPBE": 0.09, "optB86b-vdW": 0.1}, {"member": "VC (C site)"}, {"member": "ZrC (C site)", "r²SCAN": 0.13, "PBEsol": 0.13, "RPBE": 0.12, "optB86b-vdW": 0.12}, {"member": "NbC (C site)", "note": "Its own record lists a doubt.", "r²SCAN": 0.0, "PBEsol": -0.03, "RPBE": -0.02, "optB86b-vdW": -0.03}, {"member": "hexagonal MoC (C site)", "r²SCAN": 0.19, "PBEsol": 0.18, "RPBE": 0.18, "optB86b-vdW": 0.18}, {"member": "HfC (C site)", "r²SCAN": 0.13, "PBEsol": 0.13, "RPBE": 0.12, "optB86b-vdW": 0.13}, {"member": "TaC (C site)", "r²SCAN": 0.14, "PBEsol": 0.13, "RPBE": 0.12, "optB86b-vdW": 0.16}, {"member": "WC (C site)", "r²SCAN": 0.21, "PBEsol": 0.21, "RPBE": 0.2, "optB86b-vdW": 0.2}]}]}